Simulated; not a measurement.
{"series": "on several surfaces: first SiH(NMe₂)₃ binds at X–H and loses NMe₂ as HNMe₂; and in this step the radical H takes a hydrogen from the grafted group's central atom", "what_changes": "the surface", "about": "These values are gathered from the members' own records, and the series may have further members that aren't given here. A pair of members is compared in the methods that have both. The methods disagree on it if two put it in opposite orders, each by more than any stated margin, and it's otherwise too close to tell if one is within that margin. Signs are counted likewise. A percentage is null where the mean size is within the margin. Agreement between methods doesn't show that they're right.", "quantities": [{"quantity": "the largest rise on the whole way from the reactants to the products, any desorption included, in eV", "methods_and_checks": ["Plane-wave PAW DFT on slabs in the DFT code, with no zero-point terms. A learned potential proposed the structures, r²SCAN+rVV10 converged them, and any other method is a single point on those. This sort of step hasn't been checked against measurements. Where 17 of our saddles' energies from the gas were set against experiments, mostly for small molecules on silicon and metals, r²SCAN+rVV10 was off by 0.38 eV on average (70% of their mean size), and too low in 16. On the same structures the error was 0.30 eV (55%) in rev-vdW-DF2, 0.28 eV (51%) in RPBE. RPBE has no dispersion term, so can put a state that dispersion binds, as it does a large adsorbed molecule, far too high. The methods' agreement is therefore also counted without it. A value “on a cluster” is a hybrid's on the slab, corrected to the named method on a cluster that is cut from it, and so isn't independent of that hybrid's."], "members": [{"member": "α-cristobalite SiO₂(101) with 4.9 single silanols per nm²", "note": "Its radical was aimed by rule, with no wider search.", "r²SCAN+rVV10": 0.04, "CCSD(T) on a cluster": 0.24, "HSE06-D3(BJ)": 0.08, "rev-vdW-DF2": 0.05, "RPBE": 0.08, "ωB97M-V": 0.23}, {"member": "β-Si₃N₄(0001) with 6.0 NH₂ and 6.0 NH per nm²", "note": "No saddle was found. Its radical was aimed by rule, with no wider search.", "r²SCAN+rVV10": 0.05, "CCSD(T) on a cluster": 0.06, "HSE06-D3(BJ)": 0.08, "rev-vdW-DF2": 0.05, "RPBE": 0.0, "ωB97M-V": 0.05}], "agreement": {"margin": 0.03, "all methods but CCSD(T) on a cluster and RPBE": {"on_each_member's_sign": {"agree": 2, "disagree": 0}, "on_each_pair's_order": {"agree": 0, "disagree": 0, "too_close_to_tell": 1}}, "all methods": {"on_each_member's_sign": {"agree": 1, "disagree": 0, "too_close_to_tell": 1}, "on_each_pair's_order": {"agree": 0, "disagree": 0, "too_close_to_tell": 1}}, "HSE06-D3(BJ) against r²SCAN+rVV10": {"on_each_member's_sign": {"agree": 2, "disagree": 0}, "on_each_pair's_order": {"agree": 0, "disagree": 0, "too_close_to_tell": 1}, "mean_difference": 0.035, "mean_absolute_difference_as_percent_of_the_mean_size": 77.8, "mean_absolute_difference_in_changes_between_members_as_percent_of_their_mean_size": null}, "rev-vdW-DF2 against r²SCAN+rVV10": {"on_each_member's_sign": {"agree": 2, "disagree": 0}, "on_each_pair's_order": {"agree": 0, "disagree": 0, "too_close_to_tell": 1}, "mean_difference": 0.005, "mean_absolute_difference_as_percent_of_the_mean_size": 11.1, "mean_absolute_difference_in_changes_between_members_as_percent_of_their_mean_size": null}, "ωB97M-V against r²SCAN+rVV10": {"on_each_member's_sign": {"agree": 2, "disagree": 0}, "on_each_pair's_order": {"agree": 0, "disagree": 0, "too_close_to_tell": 1}, "mean_difference": 0.095, "mean_absolute_difference_as_percent_of_the_mean_size": 211.1, "mean_absolute_difference_in_changes_between_members_as_percent_of_their_mean_size": null}, "CCSD(T) on a cluster against r²SCAN+rVV10": {"on_each_member's_sign": {"agree": 2, "disagree": 0}, "on_each_pair's_order": {"agree": 0, "disagree": 0, "too_close_to_tell": 1}, "mean_difference": 0.105, "mean_absolute_difference_as_percent_of_the_mean_size": 233.3, "mean_absolute_difference_in_changes_between_members_as_percent_of_their_mean_size": null}, "RPBE against r²SCAN+rVV10": {"on_each_member's_sign": {"agree": 1, "disagree": 0, "too_close_to_tell": 1}, "on_each_pair's_order": {"agree": 0, "disagree": 0, "too_close_to_tell": 1}, "mean_difference": -0.005, "mean_absolute_difference_as_percent_of_the_mean_size": 100.0, "mean_absolute_difference_in_changes_between_members_as_percent_of_their_mean_size": null}}}, {"quantity": "the reaction energy, in eV", "methods_and_checks": ["Plane-wave PAW DFT on slabs in the DFT code, with no zero-point terms. A learned potential proposed the structures, r²SCAN+rVV10 converged them, and any other method is a single point on those. This sort of step hasn't been checked against measurements. Where 17 of our saddles' energies from the gas were set against experiments, mostly for small molecules on silicon and metals, r²SCAN+rVV10 was off by 0.38 eV on average (70% of their mean size), and too low in 16. On the same structures the error was 0.30 eV (55%) in rev-vdW-DF2, 0.28 eV (51%) in RPBE. RPBE has no dispersion term, so can put a state that dispersion binds, as it does a large adsorbed molecule, far too high. The methods' agreement is therefore also counted without it. A value “on a cluster” is a hybrid's on the slab, corrected to the named method on a cluster that is cut from it, and so isn't independent of that hybrid's."], "members": [{"member": "α-cristobalite SiO₂(101) with 4.9 single silanols per nm²", "note": "Its radical was aimed by rule, with no wider search.", "r²SCAN+rVV10": -0.55, "CCSD(T) on a cluster": -0.37, "HSE06-D3(BJ)": -0.4, "rev-vdW-DF2": -0.68, "RPBE": -0.63, "ωB97M-V": -0.32}, {"member": "β-Si₃N₄(0001) with 6.0 NH₂ and 6.0 NH per nm²", "note": "Its radical was aimed by rule, with no wider search.", "r²SCAN+rVV10": -0.64, "HSE06-D3(BJ)": -0.47, "rev-vdW-DF2": -0.77, "RPBE": -0.73, "ωB97M-V": -0.38}], "agreement": {"margin": 0.03, "all methods but CCSD(T) on a cluster and RPBE": {"on_each_member's_sign": {"agree": 2, "disagree": 0}, "on_each_pair's_order": {"agree": 1, "disagree": 0}}, "all methods": {"on_each_member's_sign": {"agree": 2, "disagree": 0}, "on_each_pair's_order": {"agree": 1, "disagree": 0}}, "HSE06-D3(BJ) against r²SCAN+rVV10": {"on_each_member's_sign": {"agree": 2, "disagree": 0}, "on_each_pair's_order": {"agree": 1, "disagree": 0}, "mean_difference": 0.16, "mean_absolute_difference_as_percent_of_the_mean_size": 26.9, "mean_absolute_difference_in_changes_between_members_as_percent_of_their_mean_size": 22.2}, "rev-vdW-DF2 against r²SCAN+rVV10": {"on_each_member's_sign": {"agree": 2, "disagree": 0}, "on_each_pair's_order": {"agree": 1, "disagree": 0}, "mean_difference": -0.13, "mean_absolute_difference_as_percent_of_the_mean_size": 21.8, "mean_absolute_difference_in_changes_between_members_as_percent_of_their_mean_size": 0.0}, "ωB97M-V against r²SCAN+rVV10": {"on_each_member's_sign": {"agree": 2, "disagree": 0}, "on_each_pair's_order": {"agree": 1, "disagree": 0}, "mean_difference": 0.245, "mean_absolute_difference_as_percent_of_the_mean_size": 41.2, "mean_absolute_difference_in_changes_between_members_as_percent_of_their_mean_size": 33.3}, "RPBE against r²SCAN+rVV10": {"on_each_member's_sign": {"agree": 2, "disagree": 0}, "on_each_pair's_order": {"agree": 1, "disagree": 0}, "mean_difference": -0.085, "mean_absolute_difference_as_percent_of_the_mean_size": 14.3, "mean_absolute_difference_in_changes_between_members_as_percent_of_their_mean_size": 11.1}}}]}